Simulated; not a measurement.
{"formula": "TiSeS", "space_group": "P2/m", "property": "electric field gradients and quadrupole couplings", "method": {"name": "r²SCAN+rVV10", "program": "dft", "known_error": "In our tests on 74 crystals, 83 quadrupole couplings of various elements lay typically 10% from the measured ones, and within 25% four times in five, though small ones can be far off."}, "notes": ["The gradients are for atoms at rest. Vzz is the tensor's principal value of largest size. A coupling is the size of eQVzz/h, for the isotope's tabulated quadrupole moment Q (Stone, IAEA, INDC(NDS)-0833, 2021). A site's number counts its element's sites in the structure's order."], "caution": "Some of these results are doubtful; see the notes after them.", "structure": {"cell": {"a": 6.017, "b": 3.469, "c": 5.955, "beta": 90.99}, "sites": [["Ti", "1a", 0, 0, 0], ["Ti", "1e", 0.5, 0.5, 0], ["Se", "2m", 0.329, 0, 0.7372], ["S", "2n", 0.1713, 0.5, 0.2295]], "relaxed_in": "r²SCAN+rVV10", "starting_structure": "a calculated one from the Open Quantum Materials Database"}, "values": {"sites": {"Ti1": {"Vzz_1e21_V_per_m2": -1.66, "asymmetry": 0.91, "Vzz_axis": "at 52° to its shortest bond (to S)", "isotope": "49Ti", "quadrupole_coupling_size_MHz": 9.89, "highest_NQR_line_MHz": 1.93}, "Ti2": {"Vzz_1e21_V_per_m2": -2.4, "asymmetry": 0.59, "Vzz_axis": "at 47° to its shortest bond (to S)", "isotope": "49Ti", "quadrupole_coupling_size_MHz": 14.3, "highest_NQR_line_MHz": 2.96}, "Se": {"Vzz_1e21_V_per_m2": -2.8, "asymmetry": 0.87}, "S": {"Vzz_1e21_V_per_m2": -1.63, "asymmetry": 0.04, "isotope": "33S", "quadrupole_coupling_size_MHz": 2.74, "highest_NQR_line_MHz": 1.37}}}, "ground_state": {"method": "r²SCAN+rVV10", "program": "dft", "energy_above_hull_meV_per_atom": 6, "magnetic_order": "none"}, "notes_on_the_results": {"notes": ["At Se and S, a coarser mesh of k-points may change the gradient by up to a quarter, or by 0.04 × 10²¹ V/m² where it is small.", "Where the asymmetry is near 1, Vzz's sign and axis say little.", "The remaining notes are on the crystal's structure and ground state.", "The crystal lies 6 meV per atom above another structure of this formula, one from the Materials Project in space group P3m1."]}, "run_times": {"this_property": ["r²SCAN+rVV10 single point with electric field gradients, 2 runs (6 atoms): 13 s (3,136 k-points) and 16 s (1,458 k-points) on 16 vCPUs."]}}